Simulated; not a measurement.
{"formula": "LaZn2Al", "space_group": "Cmcm", "property": "surface energy and work function", "of": {"face": "(0 1 0)", "termination": "La, with 2 Zn at 0.15 Å beneath it as cut"}, "method": {"name": "r²SCAN on a slab", "program": "dft", "known_error": "In our r²SCAN tests, work functions were 0.2 eV too low on average and up to 0.7 (37 faces of 16 crystals), and five elements' mean surface energies within 21% of measurement; compounds' are untested."}, "notes": ["The surface stress is rough: in our test on one face of a metal, it went from 0.8 to 1.9 N/m with the mesh and the thickness.", "The cut breaks 26.0 La–Zn (3.52 Å), 6.5 La–Al (3.22 Å), 6.5 La–La (3.97 Å) and 6.5 Zn–Zn (2.61 Å) bonds per nm², for the two new faces together.", "The slab is bare and stoichiometric. A learned potential (PET-OMat) chose its cut and starting positions, from which r²SCAN relaxed it. A reconstruction may have been missed, and no other thickness was tried."], "values": {"surface_energy_J_per_m2": 1.11, "work_function_eV": 3.1, "tensile_surface_stress_averaged_over_directions_N_per_m": 0.6, "outer_atoms_move_out_from_slab_middle_A": {"La": 0.03}}, "structure": {"cell": {"a": 4.628, "b": 10.737, "c": 6.643}, "sites": [["La", "4c", 0, 0.1015, 0.25], ["Zn", "8f", 0, 0.3842, 0.0605], ["Al", "4c", 0, 0.8014, 0.25]], "relaxed_in": "r²SCAN", "starting_structure": "a calculated one from the Alexandria database", "slab": {"atoms": 24, "thickness_A": 16.1, "surface_cell": {"a": 4.63, "b": 6.64, "gamma": 90.0}}}, "ground_state": {"method": "r²SCAN", "program": "dft", "energy_above_hull_meV_per_atom": 37, "magnetic_order": "none"}, "run_times": {"this_property": ["The learned potential PET-OMat, first guess at the structure, which DFT may not use (8 atoms): 8 s on 4 vCPUs (Intel Xeon).", "The learned potential PET-OMat, screening and relaxations of candidate slabs, 4 runs (at most 112 atoms): from 34 s (1 face) to 2.4 min (12 faces) on 16 vCPUs (AMD EPYC), summing to 4.5 min.", "r²SCAN relaxation in a fixed cell, 6 runs (cell with vacuum): from 16 s (16 atoms, 64 k-points, 5 steps) to 57 s (32 atoms, 32 k-points, 6 steps) on 16 vCPUs, summing to 2.8 min.", "r²SCAN single point, 10 runs: from 10 s (8 atoms, 1,440 k-points) to 67 s (32 atoms, 72 k-points, cell with vacuum) on 16 vCPUs, summing to 3.8 min.", "Together these used 3.0 vCPU-hours.", "These runs were for 6 cuts of its faces together."]}}